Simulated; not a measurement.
{"formula": "La4Sb2N2S", "space_group": "C2/m", "property": "optical response and colour of a metal", "method": {"name": "r²SCAN+rVV10", "program": "dft", "known_error": "In our tests on 21 metals, its reflectance near 633 nm missed the measured one by 4 percentage points in the median, but by 19 to 28 in copper, TiN and AuAl₂, and in an earlier test by 38 in VN."}, "notes": ["The spectrum is that of independent particles, without local fields or spin–orbit coupling. The free electrons' damping isn't calculated, but taken as 0.1 eV. The transitions between bands are smeared by 0.1 eV, and their lifetimes, which would smooth peaks and dips, are left out.", "A reflectance is a flat surface's at normal incidence, and the colour is that of its mirror reflection in daylight. They and ε are means over polarisations. The film is free-standing and has that mean ε, and the sunlight is AM1.5G. The sphere is far smaller than the wavelength, and a value for a range is a mean over photon energy.", "r²SCAN+rVV10 misplaces the f levels of La, so the transitions from or to them are unreliable."], "caution": "The crystal's structure or ground state is in some doubt; see the notes after the results.", "values": {"unscreened_plasma_energy_of_free_electrons_eV": null, "polarisation_of_plasmon_and_onset": "none, as they are those of the mean ε", "lowest_plasmon_eV": null, "interband_onset_eV": 0.49, "reflectance_percent": {"450 nm": 36, "550 nm": 34, "633 nm": 31, "650 nm": 31}, "permittivity_at_633_nm": {"ε1": 12, "ε2": 3.3}, "interband_ε2": {"0.5 eV": 1.1, "0.75 eV": 1.9, "1 eV": 1.8, "1.25 eV": 2.3, "1.5 eV": 3.0, "2 eV": 3.4, "3 eV": 10, "5 eV": 7.7}, "colour_CIELAB": {"L*": 64, "a*": -1, "b*": -3, "C*": 3}, "sunlight_absorbed_by_an_opaque_piece_percent": 69, "daylight_through_a_10_nm_film_percent": 50, "width_of_hyperbolic_range_eV": 0.0, "absorption_of_a_small_sphere_in_water_um2_per_um3": {"400 to 700 nm": 5.9, "700 to 1350 nm": 1.8}, "mean_interband_ε2_from_800_to_2500_nm": 2.1}, "structure": {"cell": {"a": 14.98, "b": 4.398, "c": 8.056, "beta": 112.95}, "sites": [["La", "4i", 0.2175, 0, 0.1474], ["La", "4i", 0.4792, 0, 0.2213], ["Sb", "4i", 0.1047, 0, 0.5513], ["N", "4i", 0.3268, 0, 0.005], ["S", "2a", 0, 0, 0]], "relaxed_in": "r²SCAN+rVV10", "starting_structure": "a calculated one from the Alexandria database"}, "ground_state": {"method": "r²SCAN+rVV10", "program": "dft", "energy_above_hull_meV_per_atom": 26, "magnetic_order": "none"}, "notes_on_the_results": {"notes": ["In this method it is a semimetal, whose few free carriers depend on how the Fermi level is smeared. Their plasma energy comes out about 0.8 eV (0.9 nearly perpendicular to the bc plane, 0.9 along b and 0.5 at 9° from c), which is too rough to count as a value, and the plasmon gets none either.", "Up to 8 eV, the mean ε₂ of the transitions between bands has a local peak of 13 at 3.4 eV. It first reaches 1 at 0.49 eV.", "At 633 nm, depending on the polarisation, the reflectance runs from 26 to 34%, a contrast of 8 points.", "The absorption of a small sphere of it in water has no strong, clear peak between 0.5 and 5 eV, but rises to 52 μm² per μm³ by 5 eV. The sphere's plasmon needs ε₁ near −3.5 and a small ε₂.", "From 6.04 eV to 6.94 eV, ε₁ is negative for one polarisation and positive for another, and that is the widest of several such stretches. But to count as hyperbolic it has to be larger in size than ε₂ in both, and no such range is 0.05 eV wide. Within that stretch it comes nearest at 6.82 eV, where ε is −0.78 + 6.0i at 35° from a and 0.71 + 5.4i at 12° from c.", "The remaining notes are on the crystal's structure and ground state.", "The ground state's bands, in r²SCAN+rVV10, touch or overlap only slightly, and that functional can close a real gap."]}, "run_times": {"this_property": ["r²SCAN+rVV10 single point with independent-particle optics (9 atoms, 288 k-points, 161 bands, k·p interpolation between the k-points): 45 s on 16 vCPUs (AMD EPYC)."]}}